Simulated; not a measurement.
{"formula": "BaCuSF", "space_group": "P4/nmm", "property": "point defect", "of": {"defect": "La on Ba's site"}, "method": {"name": "r²SCAN supercell at one k-point, searched from several starting structures in PBEsol, corrected for its size, and set against HSE06's band edges", "program": "VASP 6.6.1, with our DFT code for the band edges and the permittivity, and pydefect 0.10.1 for the correction", "known_error": "Twenty donors' levels were 0.15 eV from measured ones on average, but the seven deeper than 0.1 eV were 0.4 off and the worst 1.4; formation energies were 0.5 eV off for Schottky and Frenkel pairs, nearly all in halides, and a like calculation of neutral oxygen vacancies was 0.8 eV off."}, "notes": ["Charges from +1 to −1 were calculated, in a supercell of 64 atoms whose images lie 11.6 Å apart. There, at one mean-value k-point, away from Γ, VASP relaxed nine defect structures with PBEsol, and then, with r²SCAN, the best at each charge that the defect held. A relaxation stops, often at its first step in the second functional, once it is predicted to gain under 4 meV more in the first or 8 meV in the second, and that gain is counted. One that runs out of steps may have up to 50 meV left. The size correction (after Kumagai and Oba) uses a static permittivity of 12.2 to 14.0 by axis.", "The remaining notes are on the crystal's structure and ground state.", "r²SCAN puts Cu's and Ag's filled d levels too high, so such a compound's gap is typically 0.6 to 1.1 eV too narrow, and can close."], "caution": "Some of these results are doubtful; see the notes after them.", "values": {"host_band_gap_eV": 2.76, "stable_charges": [1, 0], "further_charges_may_be_stable": true, "transition_levels": [{"charges": "+1/0", "above_valence_band_eV": null, "below_conduction_band_eV": null}], "formation_energy_with_fermi_level_at_valence_band_top_eV": {"+1": -0.38, "0": null}, "formation_energy_with_fermi_level_in_mid_gap_eV": 1.0, "growth_for_these_energies": {"favours_the_defect": "most", "chemical_potentials_from_elements_at_0_K_eV": {"La": -5.59, "Ba": -4.25}, "in_equilibrium_with": ["elemental Cu", "solid BaCu₃S₃ from Alexandria", "solid Ba₄La₃F₁₇ (structure by analogy)", "solid BaLaCuS₃ from the Materials Project"]}, "unpaired_electrons": {"+1": 0, "0": 1}}, "structure": {"origin_choice": 2, "cell": {"a": 4.092, "c": 9.071}, "sites": [["Ba", "2c", 0.25, 0.25, 0.3209], ["Cu", "2a", 0.75, 0.25, 0], ["S", "2c", 0.25, 0.25, 0.8568], ["F", "2b", 0.75, 0.25, 0.5]], "relaxed_in": "r²SCAN", "starting_structure": "a calculated one from the Materials Project"}, "ground_state": {"method": "r²SCAN", "program": "our DFT code", "energy_above_hull_meV_per_atom": 0, "magnetic_order": "none"}, "notes_on_the_results": {"notes": ["Aligned by the mean electrostatic potential, HSE06's valence-band top lies 0.70 eV below r²SCAN's, and its conduction-band bottom 0.18 eV above r²SCAN's, whose gap is 1.87 eV with the supercell's settings. Unless it is said below, a deep level stays put while those edges move, so its depth changes by that edge's shift.", "It isn't known whether the defect can turn negative.", "At a charge of +1, it has 4 F at 2.41 Å and 4 S at 3.21 Å, where Ba had 4 F at 2.61 Å and 4 S at 3.31 Å. At a charge of 0 the defect has the localised electron. 85% of its orbital is on one La. The La's 4 bonds to F, of 2.41 Å, lengthen by 0.08 Å, and its 4 bonds to S, of 3.21 Å, lengthen by between 0.07 and 0.10 Å.", "The following capture's numbers are only for information, and aren't settled, since the energy of one of its two charges isn't. At a charge of 0 the defect can capture a hole from the valence-band top, which frees 2.26 eV. The atoms then move, by 1.9 amu^½ Å in mass-weighted distance, and give 0.42 eV to phonons, so the emission peaks at 1.85 eV. Of that relaxation, 0.20 eV is the correction for the cell's size, mostly for the ions' polarisation beyond it. The motion and its forces are only those within the cell. By the forces that set off that motion, the phonons' mean energy is 34 meV, and so the Huang–Rhys factor is 12. That makes the band 0.28 eV wide at half its height in the cold, and 0.37 eV at 300 K. The two states' parabolas cross 2.0 eV up, which is the classical barrier to capture without light. Any error in HSE06's gap passes into these energies.", "Where La has a partly filled d or f shell, its levels are less sure, since r²SCAN misplaces such a shell. At a charge of −1 the extra electrons spread widely from each of the search's usual starting structures that settled in PBEsol, whose conduction band lies too low. So three distorted starting structures were relaxed again at a k-point where that band lies 0.44 eV higher. None gave a settled structure with those electrons localised in the gap. A DX centre isn't ruled out.", "At a charge of 0 the electron settles on La, whose empty 4f levels r²SCAN puts too low, so that charge's energy and levels aren't settled.", "These numbers aren't settled, and are only for information. With the Fermi level at the valence-band top, the formation energy came out at 1.88 eV at a charge of 0. A localised carrier's energy is from an orbital of the distorted cell without it, and moves with its band edge from r²SCAN to HSE06. Counted from the valence-band top, the runs put the level (+1/0) at 2.26 eV.", "F₂ is taken as no richer than at 1000 K and 1 bar, and all else is at 0 K. With the Fermi level less than 0.38 eV above the valence-band top its energy is below zero, so it would form until it had pushed the Fermi level back.", "Only the nearest neighbours are listed, so longer bonds may be left out. HSE06 often makes so wide a gap too narrow, by a few tenths of an eV or, in the widest, by over 2 eV, so levels may lie further from one edge or both than is given, and one just inside the true gap may be missed. The edges' error also passes into the formation energies of charged states, and of those with a shallow or localised carrier."]}, "run_times": {"this_property": ["Our DFT code, r²SCAN single point (8 atoms, 64 k-points): 16 s on 4 vCPUs (AMD EPYC 7R43).", "Our DFT code, HSE06 single point (8 atoms, 64 k-points): 10 s on 16 vCPUs (AMD EPYC).", "Our DFT code, r²SCAN single point with band energies (8 atoms, 128 k-points, bands at 4 k-points): 4 s on 4 vCPUs (AMD EPYC 9R45).", "Our DFT code, r²SCAN DFPT Γ-point phonons, permittivity and Born charges with their ground state (8 atoms, 100 k-points, further k-points of its own for the field's response): 63 s on 4 vCPUs (Intel Xeon 6975P-C).", "pydefect, finite-size charge corrections, 14 runs: 2 to 5 s each on 4 vCPUs (AMD EPYC), summing to 44 s.", "Its runs, timed or not, include those on the perfect crystal, and any on an element, but not those behind its hull of competing phases."]}}